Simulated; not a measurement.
{"formula": "Sr2CoSbO6", "space_group": "C2/m", "property": "surface energy and band edges", "of": {"face": "(2 0 -1)", "termination": "half a plane of Co, with 2 O at 1.05 Å beneath it as cut"}, "method": {"name": "r²SCAN+U (U = 2.3 eV on Co) on a slab", "program": "dft"}, "notes": ["The cut leaves half of one plane on each side, and a face that ends in a whole plane can have very different values.", "The cut breaks 22.1 Sr–O (2.64 to 3.12 Å) and 11.0 Co–O (1.90 to 2.06 Å) bonds per nm², for the two new faces together.", "In the slab, the orbitals that have a U started from the crystal's own filling. The free atoms were slightly shaken. The outer ions' other fillings weren't searched, and one may lie lower.", "The slab is bare and stoichiometric. A learned potential (PET-OMat) chose its cut and starting positions, from which r²SCAN+U relaxed it.", "The values leave out spin–orbit coupling.", "The remaining notes are on the crystal's structure and ground state.", "In our tests on oxides, the gap in r²SCAN with a U missed measured ones by 0.5 eV on average, and was about as often too wide as too narrow.", "r²SCAN+U can choose the wrong magnetic order, or give one to a crystal that really has none."], "caution": "Some of these results are doubtful; see the notes after them.", "structure": {"cell": {"a": 9.544, "b": 5.648, "c": 5.687, "beta": 126.13}, "sites": [["Sr", "4i", 0.2497, 0, 0.7481], ["Co", "2a", 0, 0, 0], ["Sb", "2d", 0, 0.5, 0.5], ["O", "4i", 0.2435, 0, 0.1934], ["O", "8j", 0.0271, 0.2548, 0.2837]], "relaxed_in": "r²SCAN+U (U = 2.3 eV on Co)", "starting_structure": "a calculated one from the Materials Project", "slab": {"atoms": 60, "thickness_A": 13.7, "surface_cell": {"a": 5.65, "b": 9.62, "gamma": 90.0}}}, "values": {"surface_energy_J_per_m2": null, "ionisation_energy_eV": null, "electron_affinity_eV": null}, "ground_state": {"method": "r²SCAN+U", "program": "dft", "energy_above_hull_meV_per_atom": 5, "magnetic_order": "antiferromagnetic", "kind_of_order_is_decided_in_this_method": false}, "notes_on_the_results": {"notes": ["Those differ slightly, which adds to the error of any difference between the runs, and can by itself fail a check.", "The slab, or the cell that it's set against, may not have kept the crystal's state of spins and orbitals. So its figures are unreliable, and none is given as a value."], "on_the_method": {"known_error": "None applies, since it gives no value."}}, "run_times": {"this_property": ["The learned potential PET-OMat, first guess at the structure, which DFT may not use (20 atoms): 9 s on 4 vCPUs (AMD EPYC).", "The learned potential PET-OMat, screening and relaxations of candidate slabs, 4 runs: from 2.1 min (at most 96 atoms, 1 face) to 11 min (at most 200 atoms, 3 faces) on 16 vCPUs (AMD EPYC), summing to 23 min.", "r²SCAN+U relaxation in a fixed cell, 8 runs (spin-polarised): from 54 s (20 atoms, 72 k-points, 5 steps) to 8.9 min (60 atoms, 6 k-points, cell with vacuum, 10 steps) on 16 vCPUs, summing to 28 min.", "r²SCAN+U single point (20 atoms, 54 k-points, spin-polarised): 76 s on 4 vCPUs (Intel Xeon).", "r²SCAN+U single point, 9 runs (spin-polarised): from 19 s (20 atoms, 72 k-points) to 3.8 min (100 atoms, 12 k-points, cell with vacuum) on 16 vCPUs (Intel Xeon), summing to 17 min.", "r²SCAN+U single point with band energies, 2 runs (spin-polarised, cell with vacuum): 11 min (100 atoms, 12 k-points, bands at 22 k-points) and 11 min (120 atoms, 6 k-points, bands at 17 k-points) on 16 vCPUs (Intel Xeon).", "r²SCAN+U single point with band energies (20 atoms, 36 k-points, bands at 1 k-point, spin-polarised): 41 s on 4 vCPUs (Intel Xeon).", "HSE06 single point with band energies (20 atoms, 36 k-points, bands at 7 k-points, spin-polarised): 1.8 min on 16 vCPUs (Intel Xeon).", "HSE06 single point (80 atoms, 4 k-points, spin-polarised, cell with vacuum): 2.8 h on 32 vCPUs (Intel Xeon).", "r²SCAN+U single point, with its SCF unconverged (100 atoms, 12 k-points, spin-polarised, cell with vacuum): 68 min on 16 vCPUs (Intel Xeon).", "r²SCAN+U single point (100 atoms, 12 k-points, spin-polarised, cell with vacuum): 2.9 h on 32 vCPUs (Intel Xeon).", "r²SCAN+U single point, out of memory (100 atoms, 60 k-points, spin-polarised, cell with vacuum): 15 s on 32 vCPUs (Intel Xeon).", "HSE06 single point, with its SCF unconverged (60 atoms, 6 k-points, spin-polarised, cell with vacuum): 29 min on 16 vCPUs (Intel Xeon).", "HSE06 single point, unfinished (60 atoms, 6 k-points, spin-polarised, cell with vacuum): 10 h on 16 vCPUs (Intel Xeon).", "Together these used 393 vCPU-hours.", "These runs were for 4 cuts of its faces together."]}}